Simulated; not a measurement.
{"formula": "Sr2GaTaO6", "space_group": "C2/m", "property": "effective masses", "method": {"name": "r²SCAN without spin–orbit coupling or phonons, as the bare bands' conductivity masses, averaged over each edge's carriers at 300 K", "program": "The DFT code and BoltzTraP2 26.3.1", "known_error": "In our tests against HSE06 with spin–orbit coupling, r²SCAN's mean masses were 8% off for the electrons of 12 semiconductors and 13% off for the holes of nine, which were mostly too light."}, "notes": ["A carrier's mass is the harmonic mean over directions.", "The distance to the next band is the least at one k-point, among the states within 0.1 eV of the edge.", "Spin–orbit coupling on its heavy atoms can change the masses markedly.", "The remaining notes are on the crystal's structure and ground state.", "In a wide-gap oxide of Ti, V, Nb, Ta, Mo or W, the gap in r²SCAN is typically 0 to 15% below the measured edge of absorption, by our tests."], "structure": {"cell": {"a": 9.651, "b": 5.574, "c": 5.592, "beta": 125.39}, "sites": [["Sr", "4i", 0.2503, 0, 0.7515], ["Ga", "2a", 0, 0, 0], ["Ta", "2d", 0, 0.5, 0.5], ["O", "4i", 0.25, 0, 0.2885], ["O", "8j", 0.0197, 0.25, 0.7695]], "relaxed_in": "r²SCAN", "starting_structure": "a calculated one from the Alexandria database"}, "values": {"electron_mass_mₑ": 1.6, "electron_masses_by_direction_mₑ": {"along b": 1.2, "along c": 1.4, "normal to the bc plane": 3.4}, "electron_density_of_states_mass_mₑ": 2.4, "effective_density_of_conduction_states_at_300_K_per_cm3": 9.2e+19, "conduction_bottom_at": "Γ", "distance_to_the_next_conduction_band_eV": 0.0, "hole_mass_mₑ": 1.9, "hole_masses_by_direction_mₑ": {"along b": 1.4, "along c": 1.5, "normal to the bc plane": 4.9}, "hole_density_of_states_mass_mₑ": 5.2, "effective_density_of_valence_states_at_300_K_per_cm3": 2.9e+20, "valence_top_at": "Γ", "distance_to_the_next_valence_band_eV": 0.0}, "ground_state": {"method": "r²SCAN", "program": "dft", "energy_above_hull_meV_per_atom": 0, "magnetic_order": "none"}, "run_times": {"this_property": ["r²SCAN single point with band energies, 2 runs (10 atoms, 4×4×4 k-mesh): 6 s (bands at 1 k-point) and 15 s (bands at 121 k-points) on 4 vCPUs (AMD EPYC).", "r²SCAN single point with band energies, 4 runs (10 atoms, 4×4×4 k-mesh): from 7 s (bands at 292 k-points) to 9 s (bands at 320 k-points) on 16 vCPUs (AMD EPYC), summing to 30 s.", "BoltzTraP2, band interpolation and Boltzmann transport (10 atoms, 7 bands, 645 irreducible k-points): 10 s on 4 vCPUs (AMD EPYC).", "Together these used 10 vCPU-minutes."]}}